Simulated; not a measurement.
{"property": "core-level binding energies and their shifts (XPS)", "surface": "Si(100)-(2×1), with one OH and one H on each dimer, and every OH on the same side of the row", "species": "CF3COOH (trifluoroacetic acid), adsorbed whole. No atom of it is within bonding distance of the surface. It donates 1 hydrogen bond and accepts 1 hydrogen bond.", "structure_from": "r²SCAN+rVV10 in our DFT code relaxed it, after a search with a learned potential. It's the lowest structure found in which the adsorbate stays whole, but the search also met a lower product of a reaction. In that functional it lies at -0.83 eV from the clean slab and the free adsorbate.", "series": ["Core levels after adsorption of the carboxylic acids, RCOOH, on Si(100)-(2×1), with one OH and one H on each dimer, and every OH on the same side of the row, changing the group R", "Core levels after adsorption of CF3COOH on Si(100), changing how the surface is ended"], "slab": "The slab was cut from the bulk crystal, with 7 atomic layers and an H-capped back. The lowest 2 layers and their H are held. The best arrangements from annealing with the learned potential PET-MAD-S were at most 0.01 eV lower in DFT. Here its cell has 56 Si, 25 H, 6 O, 2 C and 3 F in all, on 1.18 nm², which makes 0.85 of the added species per nm². The clean face is metastable, as a rearranged form of a slab of 84 atoms lies about 0.8 eV lower in r²SCAN+rVV10.", "definition": "A binding energy is the energy that takes one electron out of that atom's core shell, with the other electrons relaxed and the nuclei held, as in the main line of an X-ray photoelectron spectrum (XPS). It counts from the clean face's vacuum level, with the substrate's own lines held where they are on the clean face, as spectra are aligned in practice. A measured spectrum counts from the sample's Fermi level, and so lies several eV lower, so it's the distances between the lines here, the substrate's included, that compare with one. A shift is this line less the other, so that a positive one is a higher binding energy. Its initial-state part is the change in the depth of the shell's Kohn–Sham level without a hole, and its final-state part is the rest, which is negative where the hole is better screened. Satellites, multiplets and vibrations are left out.", "method": "Plane-wave PAW DFT in VASP 6.6.1, in r²SCAN, HSE06 and PBEsol, all on that one structure, with a cutoff of 450 eV, real-space projectors, Gaussian smearing of 0.05 eV, a shifted 2×2 mesh, and the Coulomb kernel cut off across the vacuum. The PAW files are Si_GW, H, O, C and F. Each energy is the difference of two self-consistent total energies, with and without the hole (ΔSCF). The hole is spherical and has no spin, and the rest of the core is frozen. The runs have no spin. The electron leaves the slab. Our own classical correction turns the thin slab, with a hole in every cell, into a thick solid with one hole. It treats the hole as a charge in a layered dielectric (after Komsa and Pasquarello, Phys. Rev. Lett. 110, 095505, 2013), whose permittivity is the slab's own answer to a field in r²SCAN. With a hole the bands' fillings are held, with few or no empty bands, so VASP's warnings of too few bands and of their order are expected. The energy is minimised until a step gains under 3 meV, or for at most 16 steps (twice, if those still gain over 30), in PBEsol from the ground state's orbitals, and then in each other functional from the last one's. That aims at the state which grows out of the ground state, though where the hole pulls an empty level down, electrons can drift into it. HSE06 took one point of that mesh, plus r²SCAN's change from there to the whole mesh. Charges are Bader's, from critic2, and count the hole's own. They're only a rough guide to a shift, since a hole makes its atom's basin swell, and the border between two atoms of one element moves easily. So a species' gain of Bader electrons overstates what the hole draws from the slab, most of all where its atom is bonded to the surface. A bond here is a distance within about 0.4 Å of the sum of two covalent radii.", "scale": "The calculation gives only differences, so each functional is made to match one measured line of each element, which no shift depends on: F 1s at 694.31 eV in HF gas (as given by Beach, 1985); O 1s at 539.9 eV in H2O gas (as given by Ozaki et al., 2016); C 1s at 290.84 eV in CH4 gas (as given by Wang and Chong, 2025); Si 2p3/2 at 107.1 eV in SiH4 gas (our estimate from the 107.3 eV that Ozaki et al., 2016 give for Si 2p, which we take for the doublet's centre).", "known_errors": "Our lab check was on bare and ended faces of Si, Ge, diamond and SiC, small organic molecules on Si and Ge, and bare III–V faces. r²SCAN missed 31 measured shifts between two lines of one element in one sample by 0.12 eV on average, or 25% of their mean size (HSE06 by 0.12 eV and PBEsol by 0.14 eV), and by 0.6 at most, and had the right sign in 24 of the 25 of 0.2 eV or more. It missed 6 distances between lines of unlike elements by 0.17 eV on average, or 0.06% (HSE06 by 0.16 eV and PBEsol by 0.24 eV), and by 0.3 at most. In a change of those from one species or surface to another it missed by 0.23 eV, or 25% of the changes' mean size. That met our own marks. On the molecules by which we chose the PAW files, r²SCAN's shifts differed on average from those of all-electron PySCF, whose whole core relaxes, by 0.03 eV for F (3%; 8 molecules; 0.01 eV in the final-state part alone), 0.03 eV for O (2%; 8 molecules; 0.05 eV in the final-state part alone), 0.05 eV for C (1%; 10 molecules; 0.03 eV in the final-state part alone) and 0.18 eV for Si (7%; 6 molecules; 0.11 eV in the final-state part alone). In tests on a few insulators and semiconductors, a line moved by 0.03 eV on average and 0.16 at most with the holes twice as far apart, at the same coverage (21 holes, in PBEsol); by 0.03 eV on average and 0.10 at most with a thicker slab (9 holes, in PBEsol); by 0.01 eV on average and 0.08 at most with a finer k-mesh (15 holes, in PBEsol); by 0.03 eV on average and 0.13 at most with a cutoff of 600 eV and exact projectors (9 holes, in r²SCAN). No shift of a surface species from a free molecule was checked against measurements, and such a one also has the error of the face's vacuum level. The lines are for this coverage, and include the field of the species in the other cells. In three PBEsol tests outside metals, a quarter of the coverage moved a line by 0.14 to 0.37 eV, or 14 to 27% of the species' change to the vacuum level. A line also depends on its structure: bonds 0.02 Å shorter moved one molecule's Hf 4f by 0.22 eV.", "substrate": {"about": "Its own lines are of a hole on one atom near the clean slab's middle, which is only 6 Å under its outermost atoms, moved by their initial-state shifts to the mean of that element's atoms there.", "binding_energy_eV": {"Si 2p3/2": {"r²SCAN": 103.57, "HSE06": 103.68, "PBEsol": 103.71}}, "standard_deviation_of_those_atoms'_levels_in_r²SCAN_eV": {"Si": 0.15}, "electronic_permittivity_in_the_slab's_middle_in_r²SCAN": 11.1, "change_of_the_vacuum_level_from_the_clean_face's_in_r²SCAN_eV": 0.34}, "lines": [{"line": "F 1s", "atom": "F1", "which_is": "F in CF3COOH (which has no bond to the surface), bonded to C", "atoms_like_it_with_itself": 3, "bond_lengths_ang": {"C": [1.34]}, "height_over_the_clean_face's_outermost_heavy_atom_ang": 2.5, "binding_energy_eV": {"r²SCAN": 693.15, "HSE06": 693.21, "PBEsol": 693.08}, "shifts": [{"from": "free CF3COOH's F bonded to C", "eV": {"r²SCAN": -1.43, "HSE06": -1.41, "PBEsol": -1.46}, "initial-state_part_in_r²SCAN_eV": -0.25, "final-state_part_in_r²SCAN_eV": -1.18}], "in_r²SCAN": {"bader_charge_without_and_with_the_hole_e": [-0.66, 0.07], "species'_gain_of_bader_electrons_with_the_hole": 0.06, "correction_for_the_hole's_images_already_included_eV": 3.3}}, {"line": "O 1s", "atom": "O2", "which_is": "O in CF3COOH (which has no bond to the surface), bonded to C", "atoms_like_it_with_itself": 1, "bond_lengths_ang": {"C": [1.21]}, "hydrogen_bonds": ["accepted from O, 1.81 Å from the H"], "height_over_the_clean_face's_outermost_heavy_atom_ang": 0.3, "rerun": "So r²SCAN and HSE06 were run again from r²SCAN's own ground state, which stops sooner, with less of that transfer, and those are the values here. Where a transfer is real, the first value may be the better one. PBEsol's correction for the images takes the new dipole too. At first r²SCAN gave 537.14 eV.", "doubt": "Its energy was slow to settle, probably as electrons drifted into a level that the hole pulls down. So every functional's value may include some or all of that transfer, and a measured line may be split, or lie higher. ", "binding_energy_eV": {"r²SCAN": 537.41, "HSE06": 537.42, "PBEsol": 537.36}, "shifts": [{"from": "free CF3COOH's O bonded to C", "eV": {"r²SCAN": -2.05, "HSE06": -2.08, "PBEsol": -2.12}, "initial-state_part_in_r²SCAN_eV": -0.31, "final-state_part_in_r²SCAN_eV": -1.74}], "in_r²SCAN": {"bader_charge_without_and_with_the_hole_e": [-1.21, -0.69], "species'_gain_of_bader_electrons_with_the_hole": 0.1, "correction_for_the_hole's_images_already_included_eV": 3.0}}, {"line": "C 1s", "atom": "C3", "which_is": "C in CF3COOH (which has no bond to the surface), bonded to 2 O and C", "atoms_like_it_with_itself": 1, "bond_lengths_ang": {"O": [1.21, 1.3], "C": [1.55]}, "height_over_the_clean_face's_outermost_heavy_atom_ang": 1.3, "doubt": "Its energy was slow to settle, probably as electrons drifted into a level that the hole pulls down. So every functional's value may include some or all of that transfer, and a measured line may be split, or lie higher. The hole draws much of an electron from the slab, although its species has no bond to the surface. That state may be weak in a spectrum, whose main line would then lie higher.", "binding_energy_eV": {"r²SCAN": 293.08, "HSE06": 293.62, "PBEsol": 292.98}, "shifts": [{"from": "free CF3COOH's C bonded to 2 O and C", "eV": {"r²SCAN": -3.32, "HSE06": -3.03, "PBEsol": -3.26}, "initial-state_part_in_r²SCAN_eV": -0.22, "final-state_part_in_r²SCAN_eV": -3.1}], "in_r²SCAN": {"bader_charge_without_and_with_the_hole_e": [1.75, 0.49], "species'_gain_of_bader_electrons_with_the_hole": 0.61, "correction_for_the_hole's_images_already_included_eV": 2.61}}, {"line": "O 1s", "atom": "O4", "which_is": "O in CF3COOH (which has no bond to the surface), bonded to H and C", "atoms_like_it_with_itself": 1, "bond_lengths_ang": {"H": [1.02], "C": [1.3]}, "hydrogen_bonds": ["donated to O, 1.56 Å from the H"], "height_over_the_clean_face's_outermost_heavy_atom_ang": 1.6, "doubt": "Its energy was slow to settle, probably as electrons drifted into a level that the hole pulls down. So every functional's value may include some or all of that transfer, and a measured line may be split, or lie higher. ", "binding_energy_eV": {"r²SCAN": 538.61, "HSE06": 538.66, "PBEsol": 538.54}, "shifts": [{"from": "free CF3COOH's O bonded to H and C", "eV": {"r²SCAN": -2.75, "HSE06": -2.72, "PBEsol": -2.78}, "initial-state_part_in_r²SCAN_eV": -0.79, "final-state_part_in_r²SCAN_eV": -1.96}], "in_r²SCAN": {"bader_charge_without_and_with_the_hole_e": [-1.24, -0.72], "species'_gain_of_bader_electrons_with_the_hole": 0.18, "correction_for_the_hole's_images_already_included_eV": 3.0}}, {"line": "C 1s", "atom": "C5", "which_is": "C in CF3COOH (which has no bond to the surface), bonded to 3 F and C", "atoms_like_it_with_itself": 1, "bond_lengths_ang": {"F": [1.33, 1.34, 1.35], "C": [1.55]}, "height_over_the_clean_face's_outermost_heavy_atom_ang": 2.3, "doubt": "Its energy was slow to settle, probably as electrons drifted into a level that the hole pulls down. So every functional's value may include some or all of that transfer, and a measured line may be split, or lie higher. ", "binding_energy_eV": {"r²SCAN": 297.5, "HSE06": 297.78, "PBEsol": 297.24}, "shifts": [{"from": "free CF3COOH's C bonded to 3 F and C", "eV": {"r²SCAN": -1.63, "HSE06": -1.6, "PBEsol": -1.67}, "initial-state_part_in_r²SCAN_eV": -0.29, "final-state_part_in_r²SCAN_eV": -1.34}], "in_r²SCAN": {"bader_charge_without_and_with_the_hole_e": [1.9, 0.94], "species'_gain_of_bader_electrons_with_the_hole": 0.09, "correction_for_the_hole's_images_already_included_eV": 3.25}}], "agreement_of_the_functionals": {"shifts_whose_sign_they_agree_on": 5, "shifts_whose_sign_they_disagree_on": 0, "their_mean_span": "0.11 eV, or 5% of the shifts' mean size"}, "clean_face's_top_atoms'_binding_energies_in_r²SCAN_eV": ["O bonded to H and Si, 0.0 Å deep: 536.60"], "structure": {"about": "In Å, with z along the outward normal. The atoms with lines are numbered, and the rest of the species and the slab's nearest atoms follow.", "cell_ang": [[10.872, 0.0, 0.0], [0.0, 10.872, 0.0], [0.0, 0.0, 24.0]], "atoms": ["F1 0.00 0.00 0.00", "O2 1.71 -0.13 -2.12", "C3 1.97 0.58 -1.17", "O4 3.12 1.08 -0.85", "C5 0.84 1.02 -0.20", "F 1.31 1.41 0.98", "F 0.15 2.03 -0.74", "H 3.82 0.77 -1.53", "O 5.00 0.40 -2.47", "H 1.71 -1.93 -2.18", "H 5.69 1.08 -2.29", "H 1.85 3.07 -2.60", "O 1.91 -2.86 -2.40", "H -1.01 0.28 -2.60", "Si 5.22 -0.27 -4.02", "Si 2.42 -3.10 -3.96", "Si 3.35 -1.24 -5.11"]}, "run_times": ["the ground state of a slab in VASP, in PBEsol and then r²SCAN, with its answer to a field (92 atoms): 609 s on 16 vCPUs (AMD EPYC).", "the ground state of a slab in VASP, in PBEsol and then r²SCAN and then HSE06 (92 atoms): 988 s on 16 vCPUs (AMD EPYC).", "a core hole of a slab in VASP, in PBEsol and then r²SCAN, 5 runs (92 atoms): 225 to 634 s each on 16 vCPUs (AMD EPYC, Intel Xeon).", "a core hole of a slab in VASP, in PBEsol and then r²SCAN and then HSE06, 5 runs (92 atoms): 390 to 790 s each on 16 vCPUs (AMD EPYC, Intel Xeon).", "a core hole of a slab in VASP, in r²SCAN (92 atoms): 470 s on 16 vCPUs (AMD EPYC).", "a core hole of a slab in VASP, in r²SCAN and then HSE06 (92 atoms): 318 s on 16 vCPUs (Intel Xeon)."]}